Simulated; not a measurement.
{"formula": "FeIr2Al8", "space_group": "Immm", "property": "Bader charges", "method": {"name": "r²SCAN, with Bader's analysis of the density", "program": "our DFT code", "known_error": "In our tests on over 100 crystals, our DFT code's and VASP's mean charges of an element differed by 0.01 e in the median, and by about 0.3 e at most, in perchlorates, where our DFT code's match a calculation with all the electrons."}, "notes": ["Sites are numbered by element in the order of the structure's list, and are given only where an element's atoms differ by 0.05 e or more.", "A Bader charge is not an oxidation state: in a salt it's usually smaller, and in an alloy it also counts how the atoms share the space.", "Our own script averages the atoms' charges, and gives any maximum of the density on a bond between two like atoms of a non-metal or metalloid to those atoms.", "Electrons between the atoms, as in an electride, count as an atom's unless the density has a maximum there.", "The values leave out spin–orbit coupling.", "The remaining notes are on the crystal's structure and ground state.", "r²SCAN puts the magnetic metals Cr, Fe and Co too low in energy beside many of their compounds, so one that has been made can seem unstable, most of all where that element is among its competing phases.", "r²SCAN can give a metal moments that are too large, or that the real one lacks, and can choose the wrong order."], "structure": {"cell": {"a": 4.044, "b": 7.409, "c": 10.76}, "sites": [["Fe", "2a", 0, 0, 0], ["Ir", "4i", 0, 0, 0.2976], ["Al", "4h", 0, 0.1813, 0.5], ["Al", "4j", 0.5, 0, 0.1357], ["Al", "8l", 0, 0.2804, 0.1584]], "relaxed_in": "r²SCAN", "starting_structure": "a calculated one from the Alexandria database"}, "values": {"mean_charges_e": {"Fe": -1.67, "Ir": -5.28, "Al": 1.53}, "charges_of_unlike_sites_e": {"Al1": 1.25, "Al2": 1.46, "Al3": 1.7}, "mean_basin_volumes_Å3": {"Fe": 19.7, "Ir": 37.9, "Al": 8.2}}, "ground_state": {"method": "r²SCAN", "program": "our DFT code", "energy_above_hull_meV_per_atom": 42, "magnetic_order": "antiferromagnetic"}, "run_times": {"this_property": ["Our DFT code, r²SCAN single point with Bader charges (22 atoms, 300 k-points, spin-polarised): 80 s on 16 vCPUs (Intel Xeon)."]}}